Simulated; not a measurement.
{"formula": "ScCu2Ge2", "space_group": "P4/nmm", "property": "electric field gradients and quadrupole couplings", "method": {"name": "r²SCAN", "program": "dft", "known_error": "In our tests on 74 crystals, 83 quadrupole couplings of various elements lay typically 10% from the measured ones, and within 25% four times in five, though small ones can be far off."}, "notes": ["The gradients are for atoms at rest. Vzz is the tensor's principal value of largest size. A coupling is the size of eQVzz/h, for the isotope's tabulated quadrupole moment Q (Stone, IAEA, INDC(NDS)-0833, 2021). A site's number counts its element's sites in the structure's order."], "caution": "Some of these results are doubtful; see the notes after them.", "structure": {"origin_choice": 2, "cell": {"a": 3.869, "c": 10.541}, "sites": [["Sc", "2c", 0.25, 0.25, 0.2302], ["Cu", "2a", 0.75, 0.25, 0], ["Cu", "2c", 0.25, 0.25, 0.6428], ["Ge", "2b", 0.75, 0.25, 0.5], ["Ge", "2c", 0.25, 0.25, 0.8613]], "relaxed_in": "r²SCAN", "starting_structure": "a calculated one from the Alexandria database"}, "values": {"sites": {"Sc": {"Vzz_1e21_V_per_m2": 2.16, "asymmetry": 0.0, "isotope": "45Sc", "quadrupole_coupling_size_MHz": 11.5, "highest_NQR_line_MHz": 2.46}, "Cu1": {"Vzz_1e21_V_per_m2": -0.21, "asymmetry": 0.0, "Vzz_axis": "along c", "isotope": "63Cu", "quadrupole_coupling_size_MHz": 1.13, "highest_NQR_line_MHz": 0.567}, "Cu2": {"Vzz_1e21_V_per_m2": -2.86, "asymmetry": 0.0, "Vzz_axis": "along c (towards a neighbouring Ge)", "isotope": "63Cu", "quadrupole_coupling_size_MHz": 15.2, "highest_NQR_line_MHz": 7.61}, "Ge1": {"Vzz_1e21_V_per_m2": -8.85, "asymmetry": 0.0, "isotope": "73Ge", "quadrupole_coupling_size_MHz": 41.9, "highest_NQR_line_MHz": 6.99}, "Ge2": {"Vzz_1e21_V_per_m2": -1.83, "asymmetry": 0.0, "isotope": "73Ge", "quadrupole_coupling_size_MHz": 8.7, "highest_NQR_line_MHz": 1.45}}}, "ground_state": {"method": "r²SCAN", "program": "dft", "energy_above_hull_meV_per_atom": 92, "magnetic_order": "none"}, "notes_on_the_results": {"notes": ["By Löwdin's projections, Cu1's d orbitals hold 9.71 electrons, and dxy + dx²−y² − (dxz + dyz)/2 − dz² is +0.04, with z along the axis of Vzz; Cu2's d orbitals hold 9.69 electrons, and dxy + dx²−y² − (dxz + dyz)/2 − dz² is +0.02, with z along the axis of Vzz. These counts move charge from anions to cations, so they compare only between sites with like neighbours, and to about 0.03 electron. A positive imbalance makes Vzz more positive, but uneven p orbitals, which aren't counted, often outweigh it.", "At Sc, Ge1 and Ge2, a coarser mesh of k-points may change the gradient by up to a quarter, or by 0.04 × 10²¹ V/m² where it is small.", "The remaining notes are on the crystal's structure and ground state.", "Another structure of this formula, one built by analogy with a form of ScCu₂Si₂, in space group I4/mmm, lies 49 meV per atom below the crystal."]}, "run_times": {"this_property": ["r²SCAN single point with electric field gradients (10 atoms, 2,560 k-points): 13 s on 16 vCPUs (AMD EPYC).", "r²SCAN single point with electric field gradients (10 atoms, 1,152 k-points): 81 s on 4 vCPUs (Intel Xeon).", "r²SCAN single point (10 atoms, 588 k-points): 64 s on 4 vCPUs (Intel Xeon).", "Together these used 13 vCPU-minutes."]}}